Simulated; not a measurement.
{"formula": "Ba2IrAu", "space_group": "P2_1/m", "property": "plasma frequency and Fermi velocity", "method": {"name": "r²SCAN", "program": "The DFT code and BoltzTraP2 26.3.1", "known_error": "In our tests on 28 metals, its plasma frequencies missed the measured ones by 13% in the median and were mostly too high, most of all in the magnets Fe and FeSn, at 1.7 and 2.6 times the measured."}, "notes": ["BoltzTraP2 interpolated the bands from 583 irreducible k-points. The sums over the Fermi surface are at 300 K, without spin–orbit coupling. The plasma frequency is Drude's, unscreened. All electrons are taken to have one mean free path λ, which isn't calculated. Correlations that make electrons heavier are left out."], "values": {"plasma_frequency_eV": 2.49, "rms_fermi_velocity_1e5_m_per_s": 3.23, "resistivity_times_mean_free_path_1e-16_ohm_m2": 27.9, "lowest_plasma_frequency_eV": 2.11, "highest_plasma_frequency_eV": 2.99, "resistivity_times_mean_free_path_along_best_axis_1e-16_ohm_m2": 21.1, "resistivity_times_mean_free_path_along_worst_axis_1e-16_ohm_m2": 36.2}, "structure": {"cell": {"a": 6.341, "b": 4.643, "c": 8.856, "beta": 92.25}, "sites": [["Ba", "2e", 0.1173, 0.25, 0.1738], ["Ba", "2e", 0.3831, 0.25, 0.6849], ["Ir", "2e", 0.5556, 0.25, 0.0178], ["Au", "2e", 0.8741, 0.25, 0.5424]], "relaxed_in": "r²SCAN", "starting_structure": "a calculated one from the Open Quantum Materials Database"}, "ground_state": {"method": "r²SCAN", "program": "dft", "energy_above_hull_meV_per_atom": 37, "magnetic_order": "none"}, "notes_on_the_results": {"notes": ["The plasma frequency is 2.99 eV along b, 2.29 at 16° from [10−1] and 2.11 at 2° from [101], with a root mean square of 2.49. On their own k-mesh, these sums have 0.74 states per eV and atom at the Fermi level.", "The resistivity times λ is 21.1 × 10⁻¹⁶ Ω m² along b, 30.7 at 14° from a and 36.2 at 14° from the normal to the ab plane, with a harmonic mean of 27.9."]}, "run_times": {"this_property": ["r²SCAN single point with band energies, 5 runs (8 atoms, 180 k-points): from 11 s (bands at 84 k-points) to 32 s (bands at 583 k-points) on 16 vCPUs (AMD EPYC), summing to 93 s.", "BoltzTraP2, band interpolation and Boltzmann transport, 3 runs (8 atoms, 5 bands): from 2 s (84 irreducible k-points) to 3 s (583 irreducible k-points) on 4 vCPUs (Intel Xeon), summing to 7 s.", "Together these used 25 vCPU-minutes."]}}